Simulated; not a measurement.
{"material": "amorphous SiO₂/largely crystalline HfO₂ with an oxide layer of 75% Pr and 25% Sc", "family": "dipole layers between amorphous silica and largely crystalline hafnia", "design": {"dopant": "Pr", "codopant": "Sc", "share": 25}, "added_cations_1e14_per_cm2": {"Pr": 5.44, "Sc": 1.81}, "method": "Learned potentials made this structure. NEP89 quenched the two films, and PET-MAD relaxed them, and then, with every mass set to 25 u, melted the middle of the stack at 5000 K, held it at 3200 K for 4.5 ps, cooled it to 1400 K in 9 ps and then to 100 K, and relaxed it. r²SCAN in our DFT code at 500 eV (PAW, Γ point, dipole correction) then relaxed it for up to 12 steps, towards 0.12 eV/Å. Atoms tagged 0 stayed where the potentials put them, and those tagged 2 moved as one body. The undoped stacks' and crystalline oxides' values were calculated beforehand in our DFT code, with the same PAW files. A threshold shift is the vacuum step of a blank, which is the same stack with a layer of HfO₂, less this stack's. The learned potential is poor for open 4f shells, so it melted La in place of Pr, and only the DFT relaxation tells the two apart. There Pr is trivalent, with its 4f electrons held in the core, so their levels are left out of the gap.", "check_against_measurements": "This method missed its check: for six elements, differences between mean shifts were 0.32 V off, where 0.25 was allowed and predicting no change gives 0.44. That supports a large change's direction, and not its size. The other quantities are unchecked. No measured shift was compared for Pr. Measured with Sc alone, in other stacks: −0.05 V for a whole film of its oxide, with fixed charge taken out (Adachi et al., ECS Transactions 11(4), 157, 2007).", "limits": "There is no silicon channel, gate metal or fixed charge, and the layer was put at the interface by hand. The potentials have no explicit long-range electrostatics. PET-MAD's energies favour large dipoles more than r²SCAN's do, so it probably exaggerates differences between layers. The slab's free faces can set its gap. The melt's height is fixed by an assumed volume for each oxide, which the added thickness mostly repeats.", "note": "This is one small glass. Its step scatters from glass to glass by 0.6 to 1.2 V, depending on the layer, so only the mean of many is a prediction. A state's shares are as our DFT code divides it among the atoms, and another division would give other shares.", "caution": "Some of these results are doubtful; see the notes after them.", "zero_of_the_shifts": "The blank only adds HfO₂ to HfO₂, which should shift nothing, yet its vacuum step lies 0.26 ± 0.05 V from that of the stack with no layer, for an unknown cause. So the zero of these shifts is unsure by about that much, and those from the blank were mostly more negative than the measured ones.", "threshold_shift_of_all_cells_V": {"mean": -0.651, "standard_error": 0.072, "cells": 128, "mean_from_the_stack_with_no_layer": -0.387}, "r2SCAN": {"vacuum_step_hafnia_less_silica_eV": -0.705, "slab_gap_eV": 4.066, "highest_filled_state_shares": {"O": 0.94, "Si": 0.0, "Hf": 0.05, "Sc": 0.0, "Pr": 0.01}, "lowest_empty_state_shares": {"O": 0.43, "Si": 0.0, "Hf": 0.53, "Sc": 0.02, "Pr": 0.02}, "threshold_shift_V": -0.903, "largest_force_left_eV_per_angstrom": 0.164, "dopants": {"Pr": {"effective_coordination_number": 5.92, "oxygen_bond_angstrom": 2.428, "share_of_its_oxygens_on_Si": 0.32, "share_of_its_oxygens_on_Hf": 0.64}, "Sc": {"effective_coordination_number": 4.37, "oxygen_bond_angstrom": 2.053, "share_of_its_oxygens_on_Si": 0.3, "share_of_its_oxygens_on_Hf": 0.7}}, "Si_O_Si_bridges": 44, "oxygens_on_one_Si": 8, "O_O_bonds": 0}, "structure_from_the_learned_potentials": {"cell_angstrom": [10.5, 10.5, 29.0], "elements": "O O O Si O Si O Si O O O Si Si O Si O Si O O Si O O O Si Si O O O Si Si O Si O Si O Si O Si O Si O O Si O Si O O O O Si O O O O O O O O O O Si O Si O Si O O O O O Si O Hf Hf O Hf O O O O O O Hf O Hf Hf O Hf O Hf O O O O O Hf Hf Hf O O Hf O Hf O O O O Hf Hf O O O Hf O O O Hf O O Hf O O O Hf O O O O O O Hf O Hf O O O Hf O O Hf O O Hf O O Sc Sc Pr O O O Pr O Pr O Pr O Pr O O O O O Pr", "tags": "11101001101000111110100100000011100101010110010010110101001111001000111022211212212212111122111211121212112121212212112221222121211121221212122111111111111111111111", "positions_angstrom": [[2.867, 5.706, 9.847], [4.492, 0.311, 9.694], [6.252, 10.46, 11.661], [3.048, 6.274, 8.362], [6.029, 6.25, 9.861], [3.704, 4.766, 5.897], [3.866, 1.414, 7.407], [5.21, 9.772, 10.722], [1.262, 9.876, 12.054], [5.513, 8.206, 5.282], [7.015, 5.377, 12.067], [8.765, 9.824, 6.215], [5.03, 0.634, 8.224], [2.208, 0.648, 5.458], [2.371, 8.897, 11.35], [9.948, 7.854, 14.978], [5.657, 7.431, 8.877], [9.481, 8.577, 12.401], [8.512, 1.601, 9.729], [8.962, 6.721, 6.406], [7.11, 5.0, 14.614], [8.94, 5.704, 7.686], [10.147, 10.12, 5.37], [1.947, 6.018, 12.868], [7.987, 1.631, 8.201], [7.657, 6.452, 5.435], [0.04, 3.918, 8.843], [5.44, 9.821, 7.332], [5.764, 9.775, 5.726], [8.961, 4.293, 8.482], [2.194, 9.258, 9.769], [8.919, 8.509, 13.927], [10.382, 2.764, 11.158], [3.611, 1.467, 5.807], [2.461, 5.691, 5.294], [6.672, 6.119, 13.487], [8.666, 0.412, 7.404], [8.941, 1.936, 11.241], [1.766, 6.825, 7.541], [1.009, 10.167, 9.06], [6.324, 6.992, 7.479], [7.836, 4.376, 9.744], [3.395, 4.463, 10.759], [6.371, 1.542, 8.274], [6.106, 6.777, 5.874], [4.258, 2.959, 18.72], [8.414, 3.063, 7.552], [5.112, 5.533, 5.471], [10.212, 9.636, 9.937], [1.471, 6.856, 5.932], [6.009, 8.73, 9.764], [1.036, 1.309, 9.222], [4.819, 0.511, 5.13], [3.042, 4.935, 12.27], [8.879, 8.308, 6.811], [5.023, 4.107, 10.658], [3.632, 4.993, 7.517], [3.628, 3.132, 5.484], [2.112, 7.426, 11.987], [0.51, 5.367, 12.962], [10.193, 9.764, 11.574], [5.185, 6.656, 13.618], [1.202, 9.896, 5.877], [1.726, 8.403, 5.397], [6.503, 4.924, 10.589], [1.096, 9.805, 7.481], [4.09, 7.516, 8.56], [7.354, 10.024, 5.398], [7.965, 2.636, 12.282], [2.37, 3.268, 10.272], [0.861, 2.831, 9.836], [10.402, 6.494, 5.664], [4.144, 9.35, 23.436], [9.401, 9.345, 23.448], [5.29, 0.597, 23.87], [3.216, 9.429, 19.764], [2.626, 9.644, 14.776], [0.364, 2.345, 22.051], [6.712, 2.727, 18.025], [5.616, 5.849, 22.051], [5.287, 4.1, 23.865], [1.539, 0.521, 20.242], [4.14, 5.846, 23.435], [8.146, 2.345, 21.865], [9.077, 0.921, 16.054], [1.482, 0.597, 22.333], [6.854, 4.07, 20.253], [3.321, 5.496, 16.017], [1.79, 4.098, 20.09], [5.605, 4.547, 18.645], [0.367, 9.347, 22.053], [8.142, 5.849, 21.864], [5.036, 9.196, 18.916], [7.316, 5.412, 18.108], [2.329, 3.834, 15.836], [1.476, 7.596, 22.329], [5.39, 9.114, 16.755], [2.667, 2.253, 19.71], [1.988, 7.711, 20.218], [2.85, 0.602, 23.808], [0.353, 0.14, 18.547], [0.044, 7.591, 23.863], [8.461, 5.802, 19.691], [5.286, 7.597, 23.866], [4.057, 0.777, 19.988], [6.94, 0.691, 20.048], [8.105, 0.597, 23.826], [2.546, 5.936, 19.631], [4.141, 2.346, 23.438], [7.698, 7.389, 13.852], [2.889, 5.844, 21.846], [1.63, 1.884, 18.013], [1.478, 4.095, 22.331], [2.895, 9.358, 21.848], [9.354, 1.655, 18.088], [5.622, 9.35, 22.056], [5.44, 1.124, 18.502], [2.022, 9.449, 18.191], [2.847, 4.098, 23.804], [9.398, 2.343, 23.448], [0.362, 5.844, 22.048], [5.057, 4.77, 16.667], [8.101, 7.598, 23.821], [6.732, 4.098, 22.347], [0.043, 4.094, 23.865], [0.07, 10.158, 16.622], [2.894, 2.345, 21.847], [7.006, 8.117, 17.439], [2.847, 7.599, 23.798], [9.335, 9.538, 19.133], [7.417, 9.207, 19.18], [9.666, 4.746, 15.887], [9.396, 5.843, 23.447], [9.784, 6.391, 18.4], [8.1, 4.096, 23.821], [8.15, 9.355, 21.865], [8.107, 2.485, 19.592], [0.048, 0.594, 23.868], [7.24, 7.478, 20.187], [6.736, 0.598, 22.35], [4.035, 7.645, 16.19], [5.621, 2.347, 22.057], [6.731, 7.598, 22.348], [4.303, 0.437, 17.016], [6.901, 0.072, 17.459], [4.059, 8.271, 14.122], [6.262, 3.413, 15.679], [6.542, 0.852, 13.636], [3.966, 9.167, 11.705], [10.495, 2.037, 15.306], [9.426, 3.945, 19.625], [8.381, 6.571, 16.359], [2.149, 5.914, 17.602], [9.566, 3.789, 13.841], [7.789, 2.219, 15.194], [0.362, 3.964, 17.515], [9.359, 0.561, 12.001], [2.712, 1.455, 15.631], [2.504, 6.511, 14.367], [4.962, 2.305, 14.796], [5.517, 9.45, 14.779], [8.467, 9.967, 14.565], [4.427, 5.948, 19.355], [1.439, 8.317, 16.141]]}, "structure_after_r2SCAN": {"cell_angstrom": [10.5, 10.5, 29.0], "elements": "O O O Si O Si O Si O O O Si Si O Si O Si O O Si O O O Si Si O O O Si Si O Si O Si O Si O Si O Si O O Si O Si O O O O Si O O O O O O O O O O Si O Si O Si O O O O O Si O Hf Hf O Hf O O O O O O Hf O Hf Hf O Hf O Hf O O O O O Hf Hf Hf O O Hf O Hf O O O O Hf Hf O O O Hf O O O Hf O O Hf O O O Hf O O O O O O Hf O Hf O O O Hf O O Hf O O Hf O O Sc Sc Pr O O O Pr O Pr O Pr O Pr O O O O O Pr", "tags": "11101001101000111110100100000011100101010110010010110101001111001000111022211212212212111122111211121212112121212212112221222121211121221212122111111111111111111111", "positions_angstrom": [[2.872, 5.681, 9.829], [4.49, 0.309, 9.686], [6.302, 10.529, 11.605], [3.048, 6.274, 8.362], [6.029, 6.262, 9.875], [3.704, 4.766, 5.897], [3.866, 1.414, 7.407], [5.266, 9.801, 10.705], [1.324, 9.845, 12.019], [5.513, 8.206, 5.282], [7.034, 5.355, 12.031], [8.765, 9.824, 6.215], [5.03, 0.634, 8.224], [2.208, 0.648, 5.458], [2.45, 8.874, 11.322], [10.369, 7.686, 14.786], [5.662, 7.437, 8.879], [9.589, 8.451, 12.261], [8.549, 1.592, 9.711], [8.962, 6.721, 6.406], [7.714, 4.77, 14.497], [8.94, 5.704, 7.686], [10.147, 10.12, 5.37], [2.122, 6.017, 12.825], [7.987, 1.631, 8.201], [7.657, 6.452, 5.435], [0.04, 3.918, 8.843], [5.44, 9.821, 7.332], [5.764, 9.775, 5.726], [8.961, 4.293, 8.482], [2.26, 9.278, 9.748], [9.229, 8.323, 13.847], [10.474, 2.687, 11.134], [3.611, 1.467, 5.807], [2.461, 5.691, 5.294], [6.982, 5.893, 13.558], [8.666, 0.412, 7.404], [9.014, 1.894, 11.209], [1.766, 6.825, 7.541], [1.074, 10.18, 9.045], [6.324, 6.992, 7.479], [7.85, 4.38, 9.725], [3.463, 4.44, 10.702], [6.371, 1.542, 8.274], [6.106, 6.777, 5.874], [4.908, 2.841, 18.544], [8.414, 3.063, 7.552], [5.112, 5.533, 5.471], [10.269, 9.646, 9.889], [1.471, 6.856, 5.932], [6.044, 8.746, 9.737], [1.094, 1.322, 9.158], [4.819, 0.511, 5.13], [3.224, 4.936, 12.221], [8.879, 8.308, 6.811], [5.076, 4.061, 10.558], [3.632, 4.993, 7.517], [3.628, 3.132, 5.484], [2.185, 7.39, 11.886], [0.712, 5.326, 12.928], [10.264, 9.707, 11.519], [5.472, 6.216, 14.028], [1.202, 9.896, 5.877], [1.726, 8.403, 5.397], [6.522, 4.916, 10.559], [1.096, 9.805, 7.481], [4.09, 7.516, 8.56], [7.354, 10.024, 5.398], [8.106, 2.625, 12.272], [2.414, 3.255, 10.248], [0.911, 2.828, 9.79], [10.402, 6.494, 5.664], [4.821, 9.212, 23.201], [10.078, 9.207, 23.213], [5.968, 0.459, 23.635], [3.838, 9.294, 19.527], [3.06, 9.525, 14.623], [1.042, 2.207, 21.816], [7.338, 2.612, 17.785], [6.294, 5.711, 21.816], [5.964, 3.962, 23.63], [2.17, 0.398, 20.008], [4.817, 5.708, 23.2], [8.824, 2.207, 21.63], [9.673, 0.747, 15.871], [2.159, 0.459, 22.098], [7.504, 3.916, 20.032], [4.031, 5.427, 15.683], [2.451, 3.975, 19.841], [6.223, 4.447, 18.471], [1.045, 9.209, 21.818], [8.819, 5.71, 21.629], [5.672, 9.035, 18.728], [7.944, 5.292, 17.95], [2.991, 3.774, 15.591], [2.154, 7.458, 22.094], [5.953, 8.947, 16.578], [3.306, 2.121, 19.482], [2.638, 7.568, 19.984], [3.528, 0.464, 23.574], [0.962, 0.004, 18.342], [0.721, 7.453, 23.628], [9.148, 5.687, 19.461], [5.964, 7.459, 23.631], [4.679, 0.635, 19.756], [7.58, 0.568, 19.814], [8.782, 0.459, 23.591], [3.218, 5.812, 19.383], [4.819, 2.208, 23.203], [7.959, 7.23, 13.857], [3.567, 5.705, 21.611], [2.266, 1.768, 17.77], [2.155, 3.957, 22.096], [3.573, 9.22, 21.613], [9.983, 1.51, 17.868], [6.299, 9.212, 21.821], [6.071, 0.996, 18.294], [2.607, 9.301, 17.98], [3.524, 3.96, 23.569], [10.076, 2.204, 23.213], [1.039, 5.706, 21.813], [5.684, 4.665, 16.513], [8.779, 7.46, 23.586], [7.409, 3.96, 22.112], [0.721, 3.956, 23.63], [0.616, 9.966, 16.449], [3.572, 2.207, 21.612], [7.619, 7.977, 17.195], [3.525, 7.461, 23.563], [9.958, 9.414, 18.953], [8.039, 9.067, 18.935], [10.195, 4.466, 15.776], [10.073, 5.705, 23.212], [10.44, 6.286, 18.123], [8.778, 3.958, 23.586], [8.828, 9.217, 21.63], [8.756, 2.362, 19.352], [0.725, 0.456, 23.633], [7.919, 7.345, 19.952], [7.414, 0.46, 22.115], [4.456, 7.601, 16.076], [6.298, 2.209, 21.822], [7.409, 7.46, 22.113], [4.888, 0.267, 16.866], [7.498, -0.065, 17.233], [4.407, 8.235, 14.016], [6.865, 3.207, 15.626], [7.004, 0.678, 13.597], [4.056, 9.117, 11.664], [11.092, 1.782, 15.0], [10.077, 3.822, 19.363], [8.937, 6.31, 16.145], [2.81, 5.798, 17.367], [9.997, 3.528, 13.744], [8.372, 2.045, 15.044], [1.096, 3.91, 17.331], [9.395, 0.491, 11.962], [3.274, 1.344, 15.5], [2.805, 6.525, 14.254], [5.528, 2.12, 14.763], [5.964, 9.288, 14.586], [8.869, 9.793, 14.482], [5.099, 5.873, 19.181], [1.909, 8.087, 16.054]]}, "notes_on_the_results": {"known_limit": "Where our DFT code holds a lanthanide's 4f shell in the core, it uses pslibrary's PAW files with an added f projector. That projector was set by agreement with VASP, so a repeat in VASP isn't wholly independent. "}, "run_times": ["melt and quench of 2 cells with the learned potential PET-MAD, 64 runs (164 atoms): 2,229 to 6,141 s each on 4 vCPUs (AMD EPYC, Intel Xeon).", "r²SCAN relaxation in our DFT code, 128 runs (164 atoms): 141 to 1,591 s each on 16 vCPUs (AMD EPYC, Intel Xeon).", "HSE06 single point in our DFT code, 4 runs (164 atoms): 401 to 1,098 s each on 16 vCPUs (AMD EPYC, Intel Xeon)."]}